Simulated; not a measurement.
{"film": "amorphous In–Ga oxide (In:Ga = 1:5)", "defect": "one H in an oxygen vacancy", "method": "Plane-wave PAW DFT in VASP 6.6.1, with the potentials In_d, Ga_d_GW, Zn, O and H, at 450 eV, in a periodic amorphous cell of about 72 metal atoms, made self-consistent at the one k-point (¼, ¼, ¼). Each run begins with a rough one in PBEsol, which in a charged cell gives a BRMIX warning, as it starts from neutral atoms. Every run is a single point at a structure that r²SCAN relaxed in our DFT code, in a cell that a learned potential had quenched. A defect's structure is a minimum from a search about one site. It needn't be the lowest there, nor its charge the stable one. The cell has one defect for about 100 O, and a uniform background cancels any charge. Its O are matched to the perfect film's by the least movement, which also names any vacant site, and a distance from the defect is from the nearest of that site and its H. r²SCAN and LAK are meta-GGAs, and HSE06 is a screened hybrid. A quadrupole coupling, as NMR sees it, is C_Q = eQV_zz/h, where V_zz is the largest principal value in size of the electric field gradient at the nucleus, with the atoms at rest and no spin. η is that tensor's asymmetry, from 0 to 1, and near 1 the sign of C_Q means little. Q is 2.85783 for ²H, −25.58 for ¹⁷O, 772 for ¹¹⁵In, 107 for ⁷¹Ga and 122 for ⁶⁷Zn, in mb (Pyykkö, Mol. Phys. 116, 1328, 2018), the last good to 8%. The cores are frozen, so their polarisation is left out. The atoms described are any H, any hydroxyl's O, the nearest metal to any H on metal and, where electrons are trapped, the nearby metal or pair of metals whose spheres gain most s electrons in r²SCAN. Beside an H, those must also match the metals that hold the electrons in our DFT code. If that leaves no O or no metal, the most changed one is added, which is that within 4 Å whose 1s level the defect moves most, up or down. In, Ga and Zn count as bonded to O within 2.65, 2.35 and 2.5 Å, and to H within 2.45, 2.2 and 2.25, and H to O within 1.3.", "film's_making": "The film is modelled by 8 cubic, periodic and stoichiometric cells of 180 atoms, with no surface and no hydrogen of their own. A learned potential cooled each from a melt, at 10 K/ps from 1,900 to 700 K, at no pressure. r²SCAN relaxed the cells to zero pressure, though a cube keeps a shear stress of about 1 GPa, and aged them: it put a vacancy (neutral, and +2) or a proton at each O, or a hydride beside each metal atom, relaxed, undid that and relaxed again, and kept any form that was over 0.04 eV lower with no O–O or metal–metal bond. A wider search can still find lower ones. A sputtered or ALD film isn't made so, and its structure may differ.", "known_errors": "Against PySCF's r²SCAN with all electrons in 11 small molecules, the gradients at In, Ga and Zn were on average 10 to 12% too small with the usual potentials, and 2 to 4% with semicore ones, which free the next s and p shells. With either they were about 4% too small at O, and 3% too large at H. In four cells of amorphous InGaZnO₄, semicore potentials raised In's by 10%, Ga's by 9% and Zn's by 4%. No value here is corrected for that. In five defects' cells with the usual potentials, a cutoff of 600 eV or four k-points moved an element's in r²SCAN by under 1% on average. No larger cell was tried, and no second code has repeated a film.", "lab_check": "Against seven measured couplings of Zn, Ga and O in crystalline oxides and hydroxides, r²SCAN's median miss was 20%, which misses our bar of 15%, LAK's 20% and HSE06's 18%. r²SCAN's were 20 to 26% too small at three Ga, 43% at the one Zn, and up to 17% too large at three O. With semicore potentials, which we tried afterwards, its median miss was 18%. We found none at In or H, or in a film.", "series": "Quadrupole couplings: single H atoms in oxygen vacancies in amorphous In–Ga oxide (In:Ga = 1:5)", "cell": {"name": "cell 6, site 101", "atoms_with_no_defect": "In12 Ga60 O108", "side_Å": 13.13, "film's_density_g/cm³": 5.5}, "charge": "+1", "hydrogen_is": "H on metal", "metals_about_the_vacant_site_in_the_perfect_film": "InGa2", "atoms_within_4_Å_of_the_defect_or_described_below,_by_their_numbers_in_this_cell,_xyz_in_Å": "the vacant site: 0.23 0.08 -0.55; H 179: 0.00 0.00 0.00; Ga 24: 0.33 -1.52 -0.82; Ga 34: 0.78 0.63 1.33; O 108: 1.74 -0.81 -1.73; In 9: 0.79 0.84 -2.86; O 75: -2.32 1.39 -0.16; O 132: 0.73 -2.64 0.53; O 121: -0.25 1.77 2.20; O 86: 1.34 -0.73 2.43; O 136: 2.36 1.57 0.75; O 142: -1.12 -2.32 -1.49; O 91: 1.05 2.68 -1.64; O 130: -1.66 -1.54 2.25; O 145: -0.96 1.93 -2.90; Ga 71: -2.44 1.32 -2.03; Ga 22: -0.72 -3.00 1.62; O 162: 0.14 -0.89 -3.98; Ga 58: 2.01 3.18 -0.19; O 144: -2.57 -0.39 -2.80; Ga 26: 3.39 -1.57 -1.25; Ga 41: -2.87 -1.72 -1.53; O 128: 3.48 -1.42 0.58; O 73: -3.66 -1.07 -0.06; In 5: 2.34 -2.55 1.98", "nuclei": [{"nucleus": "²H of atom 179", "is": "an H on metal", "neighbours_(and_how_many_O_each_metal_has)": "Ga at 1.67 Å (3 O), Ga at 1.76 Å (3 O); nearest O at 2.59 and 2.71 Å", "C_Q_MHz": {"r²SCAN": 0.074, "LAK": 0.076, "HSE06": 0.077}, "η": {"r²SCAN": 0.25, "LAK": 0.25, "HSE06": 0.25}}, {"nucleus": "¹⁷O of atom 108", "is": "the most changed O within 4 Å", "neighbours_(and_how_many_O_each_metal_has)": "Ga at 1.83 Å (3 O), Ga at 1.87 Å (4 O), In at 2.22 Å (5 O)", "from_the_defect_Å": 2.12, "in_the_perfect_film": "Ga at 1.83 Å (4 O), Ga at 1.84 Å (4 O), In at 2.43 Å (6 O)", "moved_from_there_Å": 0.65, "in_the_perfect_film_in_r²SCAN": {"C_Q_MHz": 4.48, "η": 0.61}, "C_Q_MHz": {"r²SCAN": 6.47, "LAK": 6.07, "HSE06": 6.69}, "η": {"r²SCAN": 0.37, "LAK": 0.36, "HSE06": 0.37}}, {"nucleus": "⁷¹Ga of atom 34", "is": "the nearest metal to an H on metal", "neighbours": "O at 1.76, 1.83 and 1.92 Å; H at 1.67 Å; nearest metal Ga at 3.07 Å", "from_the_defect_Å": 1.67, "in_the_perfect_film": "O at 1.78, 1.85, 1.87 and 1.95 Å; nearest metal Ga at 3.17 Å", "moved_from_there_Å": 0.21, "in_the_perfect_film_in_r²SCAN": {"C_Q_MHz": 21.2, "η": 0.82}, "C_Q_MHz": {"r²SCAN": -20.4, "LAK": -20.5, "HSE06": -21.8}, "η": {"r²SCAN": 0.49, "LAK": 0.49, "HSE06": 0.47}}], "other_atoms_within_4_Å": {"columns": "the atom (and its neighbours), its distance from the defect in Å, C_Q in MHz in the perfect film in r²SCAN, the same here in r²SCAN, LAK and HSE06, and η here in r²SCAN", "rows": ["Ga 24 (3 O and 1 H, was 4 O) 1.63 -16.9 31.9 31.8 33.5 0.43", "In 9 (5 O, was 6 O) 2.50 -155 -285 -281 -301 0.98", "O 75 (Ga3) 2.71 4.82 4.38 4.16 4.44 0.09", "O 132 (InGa2) 2.79 4.32 4.22 3.93 4.40 0.57", "O 121 (Ga2) 2.83 -5.76 -5.39 -5.00 -5.63 0.69", "O 86 (In2Ga) 2.87 4.80 4.68 4.31 4.92 0.76", "O 136 (Ga3) 2.90 5.46 5.80 5.46 5.93 0.16", "O 142 (Ga3) 2.91 4.44 -4.54 -4.29 -4.70 0.98", "O 91 (InGa2) 2.94 5.20 5.37 5.00 5.60 0.41", "O 130 (InGa2) 3.20 4.28 4.27 4.00 4.39 0.85", "O 145 (InGa2) 3.22 4.64 5.04 4.70 5.23 0.23", "Ga 71 (4 O) 3.29 -19.9 -19.6 -19.5 -20.3 0.44", "Ga 22 (4 O) 3.48 -15.5 -14.6 -14.5 -15.2 0.75", "O 162 (In2Ga) 3.56 6.09 6.22 5.81 6.44 0.29", "Ga 58 (4 O) 3.60 22.5 23.9 23.7 24.6 0.40", "O 144 (Ga3) 3.62 5.48 5.48 5.22 5.64 0.40", "Ga 26 (4 O) 3.64 5.3 -11.0 -11.0 -11.6 0.91", "Ga 41 (4 O) 3.67 24.7 22.4 22.6 23.2 0.58", "O 128 (InGa2) 3.75 5.45 5.67 5.33 5.86 0.28", "O 73 (InGa2) 3.82 4.76 4.85 4.48 5.07 0.49", "In 5 (6 O) 3.99 -179 186 186 196 0.94"]}, "run_times": ["r²SCAN ground state, with core levels and field gradients, in VASP, 2 runs (180 atoms): 661 to 748 s each on 16 vCPUs (AMD EPYC, Intel Xeon).", "LAK ground state, with core levels and field gradients, in VASP (180 atoms): 745 s on 16 vCPUs (Intel Xeon).", "HSE06 ground state, with core levels and field gradients, in VASP (180 atoms): 2,799 s on 16 vCPUs (Intel Xeon)."]}